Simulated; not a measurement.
{"formula": "NiCuAu", "space_group": "C2/m", "property": "Bader charges", "method": {"name": "r²SCAN, with Bader's analysis of the density", "program": "our DFT code", "known_error": "In our tests on over 100 crystals, our DFT code's and VASP's mean charges of an element differed by 0.01 e in the median, and by about 0.3 e at most, in perchlorates, where our DFT code's match a calculation with all the electrons."}, "notes": ["A Bader charge is not an oxidation state: in a salt it's usually smaller, and in an alloy it also counts how the atoms share the space.", "Our own script averages the atoms' charges, and gives any maximum of the density on a bond between two like atoms of a non-metal or metalloid to those atoms.", "Electrons between the atoms, as in an electride, count as an atom's unless the density has a maximum there.", "The values leave out spin–orbit coupling.", "The remaining notes are on the crystal's structure and ground state.", "r²SCAN can give a metal moments that are too large, or that the real one lacks, and can choose the wrong order."], "values": {"mean_charges_e": {"Ni": 0.19, "Cu": 0.24, "Au": -0.43}, "mean_basin_volumes_Å3": {"Ni": 11.1, "Cu": 11.0, "Au": 17.5}}, "structure": {"cell": {"a": 8.67, "b": 3.482, "c": 5.513, "beta": 108.14}, "sites": [["Ni", "4i", 0.1771, 0, 0.081], ["Cu", "4i", 0.1778, 0, 0.5915], ["Au", "4i", 0.5006, 0, 0.2493]], "relaxed_in": "r²SCAN", "starting_structure": "a calculated one from the Alexandria database"}, "ground_state": {"method": "r²SCAN", "program": "our DFT code", "energy_above_hull_meV_per_atom": 89, "magnetic_order": "antiferromagnetic"}, "run_times": {"this_property": ["Our DFT code, r²SCAN single point with Bader charges (12 atoms, 720 k-points, spin-polarised): 58 s on 16 vCPUs (AMD EPYC)."]}}